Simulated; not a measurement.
{"formula": "K2AgRhBr6", "space_group": "P-3m1", "property": "band gap", "method": {"name": "HSE06, without phonons or spin–orbit coupling, but for the values that name the coupling", "program": "dft", "known_error": "In our tests on 13 compounds of Ru, Rh or Os without moments, to which it gave under 2.3 eV, HSE06's gap was always wider than the measured one, by 0.35 eV on average."}, "structure": {"cell": {"a": 7.201, "c": 6.762}, "sites": [["K", "2d", "1/3", "2/3", 0.314], ["Ag", "1a", 0, 0, 0], ["Rh", "1b", 0, 0, 0.5], ["Br", "6i", 0.1645, 0.8355, 0.713]], "relaxed_in": "r²SCAN+rVV10", "starting_structure": "a calculated one, made by putting other elements into a structure from the Materials Project or the Crystallography Open Database and relaxing it with the learned potential PET-OMat"}, "values": {"band_gap_eV": 2.26, "gap_type": "indirect", "valence_top_at": "M", "conduction_bottom_at": "L", "least_direct_gap_eV": 2.35, "least_direct_gap_at": "M", "band_gap_with_spin_orbit_eV": 2.25}, "ground_state": {"method": "r²SCAN+rVV10", "program": "dft", "energy_above_hull_meV_per_atom": 33, "band_gap_eV": 1.25, "magnetic_order": "none"}, "notes_on_the_results": {"notes": ["The gap with spin–orbit coupling is HSE06's, less the 0.01 eV that the coupling takes from the gap in r²SCAN on this structure."]}, "run_times": {"this_property": ["HSE06 single point with band energies (10 atoms, 4×4×4 k-mesh, bands at 2 k-points): 46 s on 16 vCPUs (Intel Xeon).", "r²SCAN single point, 2 runs (10 atoms): 11 s (48 k-points) and 16 s (150 k-points) on 4 vCPUs (Intel Xeon).", "r²SCAN single point with band energies, 3 runs (10 atoms, 48 k-points): from 14 s (bands at 11 k-points) to 21 s (bands at 41 k-points) on 4 vCPUs (Intel Xeon), summing to 51 s.", "r²SCAN+SOC single point with band energies (10 atoms, 48 k-points, with a search for the band edges over many further k-points): 11 s on 16 vCPUs (Intel Xeon).", "Together these used 20 vCPU-minutes.", "Of these, the runs added for a study of the band edges with spin–orbit coupling (methods run: r²SCAN, r²SCAN+SOC) used 8.1 vCPU-minutes.", "A calculation may also rest on runs that weren't added for it."]}}